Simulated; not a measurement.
{"material": "amorphous SrO on GaAs", "family": "amorphous insulators on silicon, germanium and other cubic channels", "design": {"channel": "GaAs", "host": "Sr", "guest": null, "share": 0.2, "nitrogen": 0}, "what": "one periodic stack of amorphous SrO and GaAs(001), with two interfaces", "formula": "Ga48Sr63As40O75", "method": "A stack is periodic, with two abrupt interfaces on GaAs(001), and has no native oxide, interlayer, hydrogen or fixed charge. Both of the channel's faces end in Ga. The insulator has just enough extra anions to take the electrons of the faces' cut bonds. The insulator was melted and quenched between the faces by the learned potential PET-MAD, with every mass set to 25 u, under restraints that keep the channel whole, its back bonds free of anions, the anions apart and the film unpolarised. Then r²SCAN relaxed it for up to about eight steps at one k-point, with the channel's inner planes held, and lined up the two sides by the potentials at their atoms. The insulator's edges are medians over 6 cells of the glass alone, which PET-MAD quenched and r²SCAN relaxed. They are from PBE0 with 1/ε∞ of exact exchange, in one snapshot of PET-MAD's zero-point and 300 K vibrations. The channel's edges are HSE06's at r²SCAN's lattice, with the valence edge raised as spin–orbit coupling raises r²SCAN's. The code is our DFT code, but for the channel's lattice and spin–orbit shift and the glass's ε∞, which are VASP's.", "check_against_measurements": {"summary": "This method failed its check, against internal photoemission from one group on 12 channels and photoemission from seven groups on silicon. Between channels, a change in the insulator's conduction edge over the channel's valence edge was 0.68 eV off (root mean square), where 0.5 was allowed and predicting no change gives 0.70. A change of insulator was 0.69 eV off for electrons, against 0.64, and 0.87 for holes, against 0.92. Without silica, both were about twice as far off as predicting no change. Against internal photoemission, the conduction edges of insulators other than silica lay 0.5 eV too low on silicon, on average, and 0.5 eV too high on germanium. Barriers for holes were 0.7 eV too high on average, and Al₂O₃'s and HfO₂'s on silicon 0.9 to 2.3 eV too high. Nine of the alloy channels weren't compared, SiGe among them. The channel's gap, which the barrier for electrons subtracts, is unchecked, as are the density, the permittivity and the bonds.", "properties": {}}, "caveats": ["The potential feels no long-range field, and it sets where the ions near the interface end up, and so the interface's dipole. Melting eight pairs again in r²SCAN moved their mean barriers by up to 0.7 eV, and the standard errors leave that out.", "A stack has a gap if r²SCAN gives it over 0.3 eV at its one k-point. The others are averaged in, and the mean is unsound if they are the majority.", "By our own rule, a cell is partly crystallised if its cations' strongest Bragg peak is over half a perfect crystal's. Glassy ones have 0.15 to 0.4 of it, and some lie between.", "The hybrid's gaps of these glasses can miss those of real films by about 2 eV either way. Silica's is 9.9 eV against a measured 8.9 (Afanas'ev and Stesmans, 2000)."], "this_stack": {"electron_barrier_ev": 0.665, "hole_barrier_ev": 2.229, "r2scan_gap_at_one_k_point_ev": 1.67}, "mean_of_all_stacks": {"electron_barrier_ev": 1.093, "hole_barrier_ev": 1.801, "percent_with_a_gap": 80.0}, "partly_crystallised": false, "strongest_bragg_peak_of_the_cations": 0.231, "mean_atom_of_the_channel_faces": {"bonds_to_insulator_anions": 2.0, "bonds_to_insulator_cations": 0.0, "bonds_along_the_face": 0.0, "share_with_under_four_bonds": 0.0}, "largest_force_left_ev_angstrom": 0.829, "quench_ps": 13.8, "structure_from_learned_potential": {"lattice_angstrom": [[11.336, 0.0, 0.0], [0.0, 11.336, 0.0], [0.0, 0.0, 37.268]], "sites_fractional": [["Ga", 0.0366, 0.0085, 0.3852], ["Ga", 0.2519, 0.2327, 0.3794], ["Ga", 0.9745, 0.4889, 0.382], ["Ga", 0.2568, 0.7675, 0.3811], ["Ga", 0.4926, 0.9612, 0.3824], ["Ga", 0.7599, 0.2707, 0.3838], ["Ga", 0.5172, 0.5261, 0.3834], ["Ga", 0.7402, 0.7278, 0.381], ["As", 0.1262, 0.3748, 0.3449], ["As", 0.3901, 0.1185, 0.3442], ["As", 0.1232, 0.8735, 0.3422], ["As", 0.3748, 0.6282, 0.3438], ["As", 0.621, 0.3778, 0.3452], ["As", 0.8797, 0.1245, 0.3477], ["As", 0.6328, 0.8689, 0.3424], ["As", 0.8753, 0.6228, 0.3417], ["Ga", 0.0002, 0.2488, 0.3058], ["Ga", 0.2534, 0.0014, 0.3052], ["Ga", 0.9994, 0.7499, 0.3039], ["Ga", 0.2508, 0.501, 0.3055], ["Ga", 0.5019, 0.2517, 0.3051], ["Ga", 0.7545, 0.0044, 0.3057], ["Ga", 0.4995, 0.7487, 0.3041], ["Ga", 0.7473, 0.4972, 0.3045], ["As", 0.125, 0.125, 0.2662], ["As", 0.375, 0.375, 0.2662], ["As", 0.125, 0.625, 0.2662], ["As", 0.375, 0.875, 0.2662], ["As", 0.625, 0.125, 0.2662], ["As", 0.875, 0.375, 0.2662], ["As", 0.625, 0.625, 0.2662], ["As", 0.875, 0.875, 0.2662], ["Ga", 0.0, 0.0, 0.2281], ["Ga", 0.25, 0.25, 0.2281], ["Ga", 0.0, 0.5, 0.2281], ["Ga", 0.25, 0.75, 0.2281], ["Ga", 0.5, 0.0, 0.2281], ["Ga", 0.75, 0.25, 0.2281], ["Ga", 0.5, 0.5, 0.2281], ["Ga", 0.75, 0.75, 0.2281], ["As", 0.125, 0.375, 0.1901], ["As", 0.375, 0.125, 0.1901], ["As", 0.125, 0.875, 0.1901], ["As", 0.375, 0.625, 0.1901], ["As", 0.625, 0.375, 0.1901], ["As", 0.875, 0.125, 0.1901], ["As", 0.625, 0.875, 0.1901], ["As", 0.875, 0.625, 0.1901], ["Ga", 0.0, 0.25, 0.1521], ["Ga", 0.25, 0.0, 0.1521], ["Ga", 0.0, 0.75, 0.1521], ["Ga", 0.25, 0.5, 0.1521], ["Ga", 0.5, 0.25, 0.1521], ["Ga", 0.75, 0.0, 0.1521], ["Ga", 0.5, 0.75, 0.1521], ["Ga", 0.75, 0.5, 0.1521], ["As", 0.125, 0.125, 0.1141], ["As", 0.375, 0.375, 0.1141], ["As", 0.125, 0.625, 0.1141], ["As", 0.375, 0.875, 0.1141], ["As", 0.625, 0.125, 0.1141], ["As", 0.875, 0.375, 0.1141], ["As", 0.625, 0.625, 0.1141], ["As", 0.875, 0.875, 0.1141], ["Ga", 0.0022, 0.9996, 0.0756], ["Ga", 0.2451, 0.2568, 0.0758], ["Ga", 0.0047, 0.5006, 0.0753], ["Ga", 0.252, 0.7545, 0.0735], ["Ga", 0.4983, 0.9994, 0.0739], ["Ga", 0.7495, 0.247, 0.0768], ["Ga", 0.5022, 0.5, 0.0759], ["Ga", 0.7512, 0.7488, 0.0763], ["As", 0.1366, 0.392, 0.034], ["As", 0.3631, 0.1321, 0.0369], ["As", 0.13, 0.8878, 0.0343], ["As", 0.3958, 0.6326, 0.0346], ["As", 0.6309, 0.374, 0.0391], ["As", 0.8715, 0.1227, 0.0381], ["As", 0.6372, 0.8671, 0.033], ["As", 0.88, 0.6284, 0.0387], ["Ga", 0.9899, 0.2636, 0.0051], ["Ga", 0.2037, 0.0606, 0.9938], ["Ga", 0.9911, 0.7657, 0.0006], ["Ga", 0.3066, 0.5016, 0.9917], ["Ga", 0.4813, 0.274, 0.0034], ["Ga", 0.7884, 0.9715, 0.996], ["Ga", 0.5623, 0.7022, 0.992], ["Ga", 0.7681, 0.4904, 0.0023], ["O", 0.7115, 0.3128, 0.7321], ["O", 0.5605, 0.5658, 0.6718], ["Sr", 0.9461, 0.0483, 0.9258], ["O", 0.4145, 0.3382, 0.5654], ["Sr", 0.1514, 0.4369, 0.7537], ["Sr", 0.4515, 0.735, 0.4399], ["O", 0.2948, 0.2801, 0.4252], ["Sr", 0.2031, 0.8722, 0.7488], ["O", 0.6252, 0.6342, 0.4015], ["Sr", 0.0366, 0.2822, 0.4293], ["Sr", 0.4557, 0.5313, 0.5247], ["Sr", 0.2703, 0.584, 0.8753], ["Sr", 0.8353, 0.9092, 0.6599], ["O", 0.0346, 0.5171, 0.427], ["O", 0.2454, 0.6791, 0.7245], ["Sr", 0.2639, 0.7822, 0.9488], ["O", 0.5142, 0.1719, 0.8169], ["Sr", 0.0081, 0.0315, 0.4931], ["Sr", 0.7859, 0.0099, 0.564], ["Sr", 0.7172, 0.2248, 0.6702], ["O", 0.4504, 0.8199, 0.655], ["Sr", 0.7244, 0.2506, 0.9434], ["O", 0.5591, 0.6257, 0.7587], ["Sr", 0.0528, 0.0987, 0.6898], ["Sr", 0.3168, 0.2071, 0.6133], ["Sr", 0.0337, 0.4609, 0.514], ["O", 0.0166, 0.518, 0.8875], ["Sr", 0.6123, 0.6805, 0.8197], ["O", 0.1601, 0.1342, 0.8257], ["O", 0.8617, 0.3853, 0.4019], ["O", 0.0338, 0.8849, 0.7018], ["O", 0.2364, 0.0864, 0.6631], ["Sr", 0.8433, 0.4022, 0.868], ["Sr", 0.9114, 0.2994, 0.5987], ["O", 0.6323, 0.3517, 0.8892], ["O", 0.5051, 0.2238, 0.6546], ["O", 0.7967, 0.0841, 0.8023], ["O", 0.4804, 0.5801, 0.8615], ["Sr", 0.7647, 0.5567, 0.453], ["O", 0.7426, 0.3878, 0.6269], ["O", 0.062, 0.6831, 0.9649], ["O", 0.2763, 0.5618, 0.9467], ["O", 0.4584, 0.7663, 0.5021], ["Sr", 0.6371, 0.1269, 0.7588], ["O", 0.2096, 0.5095, 0.8153], ["Sr", 0.1352, 0.3349, 0.8518], ["Sr", 0.5061, 0.9923, 0.9648], ["Sr", 0.5561, 0.1953, 0.549], ["Sr", 0.3416, 0.9325, 0.534], ["O", 0.902, 0.8749, 0.9755], ["Sr", 0.8236, 0.4704, 0.764], ["Sr", 0.0212, 0.6148, 0.8145], ["O", 0.3568, 0.8854, 0.3976], ["Sr", 0.3229, 0.1888, 0.7813], ["Sr", 0.3147, 0.0598, 0.4441], ["Sr", 0.3476, 0.6169, 0.6701], ["O", 0.3199, 0.3568, 0.8828], ["Sr", 0.0545, 0.6745, 0.6874], ["O", 0.5498, 0.9626, 0.4284], ["Sr", 0.0117, 0.733, 0.4447], ["O", 0.9068, 0.6265, 0.4984], ["O", 0.4222, 0.0901, 0.7356], ["O", 0.5042, 0.7706, 0.9512], ["Sr", 0.7835, 0.239, 0.4893], ["O", 0.7817, 0.0258, 0.4912], ["O", 0.2788, 0.9996, 0.5887], ["O", 0.7747, 0.8043, 0.6025], ["Sr", 0.6681, 0.8724, 0.9064], ["O", 0.9901, 0.9581, 0.4294], ["Sr", 0.4596, 0.9699, 0.8375], ["O", 0.7683, 0.237, 0.5542], ["O", 0.5703, 0.9784, 0.5575], ["O", 0.9165, 0.1072, 0.6351], ["O", 0.6595, 0.5775, 0.9737], ["O", 0.4573, 0.5017, 0.4285], ["O", 0.145, 0.1215, 0.3988], ["O", 0.8153, 0.661, 0.8049], ["O", 0.8073, 0.7161, 0.6897], ["Sr", 0.5182, 0.3003, 0.4482], ["Sr", 0.2585, 0.2572, 0.5213], ["O", 0.0819, 0.1597, 0.9759], ["O", 0.9798, 0.9323, 0.5501], ["Sr", 0.3218, 0.2572, 0.6973], ["O", 0.8787, 0.8982, 0.8863], ["O", 0.7062, 0.2065, 0.4254], ["O", 0.2875, 0.009, 0.9552], ["O", 0.4642, 0.1484, 0.4921], ["O", 0.2262, 0.7062, 0.4254], ["O", 0.2464, 0.4667, 0.5031], ["O", 0.3616, 0.3868, 0.751], ["Sr", 0.0814, 0.0638, 0.5884], ["Sr", 0.5096, 0.5034, 0.9234], ["Sr", 0.8402, 0.8908, 0.8248], ["O", 0.8683, 0.2159, 0.8952], ["Sr", 0.4833, 0.0242, 0.6783], ["O", 0.638, 0.8729, 0.8431], ["Sr", 0.162, 0.9156, 0.8398], ["Sr", 0.2525, 0.8808, 0.6397], ["Sr", 0.2502, 0.4959, 0.4387], ["O", 0.1749, 0.6748, 0.6335], ["Sr", 0.9278, 0.7286, 0.5596], ["Sr", 0.9826, 0.177, 0.7894], ["O", 0.5841, 0.5811, 0.5777], ["O", 0.3231, 0.8402, 0.8035], ["O", 0.9496, 0.3809, 0.8099], ["Sr", 0.3789, 0.1944, 0.9191], ["Sr", 0.1736, 0.4835, 0.6001], ["Sr", 0.9824, 0.7301, 0.9074], ["O", 0.6459, 0.4238, 0.4943], ["Sr", 0.7471, 0.5945, 0.6389], ["Sr", 0.6869, 0.137, 0.8575], ["Sr", 0.4787, 0.3741, 0.8416], ["Sr", 0.5647, 0.793, 0.5925], ["Sr", 0.5846, 0.9544, 0.4933], ["O", 0.5353, 0.1971, 0.9642], ["O", 0.1316, 0.2708, 0.5785], ["O", 0.8115, 0.7638, 0.4233], ["Sr", 0.5464, 0.4442, 0.7253], ["O", 0.687, 0.0049, 0.6964], ["O", 0.9575, 0.5102, 0.5754], ["O", 0.1226, 0.2274, 0.7386], ["O", 0.5189, 0.0319, 0.8991], ["O", 0.9912, 0.579, 0.745], ["Sr", 0.8936, 0.7714, 0.7477], ["O", 0.2151, 0.0486, 0.4982], ["O", 0.2989, 0.4128, 0.6482], ["Sr", 0.7414, 0.467, 0.5534], ["O", 0.8793, 0.3782, 0.9798], ["O", 0.3963, 0.3792, 0.9758], ["O", 0.1759, 0.7782, 0.8902], ["O", 0.9939, 0.2625, 0.4883], ["Sr", 0.3522, 0.6327, 0.7796], ["Sr", 0.0667, 0.4793, 0.9487], ["Sr", 0.5177, 0.4182, 0.6223], ["O", 0.0364, 0.836, 0.7947], ["Sr", 0.7711, 0.9867, 0.4261], ["Sr", 0.5971, 0.7481, 0.7045], ["O", 0.7361, 0.0323, 0.9532]]}, "structure_after_r2scan": {"lattice_angstrom": [[11.336, 0.0, 0.0], [0.0, 11.336, 0.0], [0.0, 0.0, 37.268]], "sites_fractional": [["Ga", 0.0291, 0.0086, 0.3835], ["Ga", 0.2463, 0.2322, 0.3784], ["Ga", 0.9732, 0.4815, 0.3835], ["Ga", 0.2465, 0.7674, 0.3795], ["Ga", 0.484, 0.9615, 0.3812], ["Ga", 0.7549, 0.2673, 0.3827], ["Ga", 0.512, 0.5234, 0.3831], ["Ga", 0.7308, 0.7286, 0.3823], ["As", 0.1247, 0.3759, 0.3442], ["As", 0.3869, 0.1203, 0.3435], ["As", 0.1171, 0.8746, 0.3405], ["As", 0.371, 0.6279, 0.3435], ["As", 0.6195, 0.3791, 0.3446], ["As", 0.8743, 0.1221, 0.346], ["As", 0.6283, 0.8688, 0.3419], ["As", 0.8732, 0.6226, 0.3443], ["Ga", 0.9985, 0.2479, 0.306], ["Ga", 0.2521, 0.0012, 0.305], ["Ga", 0.9954, 0.7463, 0.3041], ["Ga", 0.2499, 0.4999, 0.3053], ["Ga", 0.5014, 0.2515, 0.3048], ["Ga", 0.7521, 0.0016, 0.3053], ["Ga", 0.4978, 0.7472, 0.3042], ["Ga", 0.7483, 0.4983, 0.3052], ["As", 0.125, 0.125, 0.2662], ["As", 0.375, 0.375, 0.2662], ["As", 0.125, 0.625, 0.2662], ["As", 0.375, 0.875, 0.2662], ["As", 0.625, 0.125, 0.2662], ["As", 0.875, 0.375, 0.2662], ["As", 0.625, 0.625, 0.2662], ["As", 0.875, 0.875, 0.2662], ["Ga", 0.0, 0.0, 0.2281], ["Ga", 0.25, 0.25, 0.2281], ["Ga", 0.0, 0.5, 0.2281], ["Ga", 0.25, 0.75, 0.2281], ["Ga", 0.5, 0.0, 0.2281], ["Ga", 0.75, 0.25, 0.2281], ["Ga", 0.5, 0.5, 0.2281], ["Ga", 0.75, 0.75, 0.2281], ["As", 0.125, 0.375, 0.1901], ["As", 0.375, 0.125, 0.1901], ["As", 0.125, 0.875, 0.1901], ["As", 0.375, 0.625, 0.1901], ["As", 0.625, 0.375, 0.1901], ["As", 0.875, 0.125, 0.1901], ["As", 0.625, 0.875, 0.1901], ["As", 0.875, 0.625, 0.1901], ["Ga", 0.0, 0.25, 0.1521], ["Ga", 0.25, 0.0, 0.1521], ["Ga", 0.0, 0.75, 0.1521], ["Ga", 0.25, 0.5, 0.1521], ["Ga", 0.5, 0.25, 0.1521], ["Ga", 0.75, 0.0, 0.1521], ["Ga", 0.5, 0.75, 0.1521], ["Ga", 0.75, 0.5, 0.1521], ["As", 0.125, 0.125, 0.1141], ["As", 0.375, 0.375, 0.1141], ["As", 0.125, 0.625, 0.1141], ["As", 0.375, 0.875, 0.1141], ["As", 0.625, 0.125, 0.1141], ["As", 0.875, 0.375, 0.1141], ["As", 0.625, 0.625, 0.1141], ["As", 0.875, 0.875, 0.1141], ["Ga", 0.0019, 0.9993, 0.0756], ["Ga", 0.2462, 0.2561, 0.0754], ["Ga", 0.0035, 0.5015, 0.0752], ["Ga", 0.2525, 0.7546, 0.073], ["Ga", 0.4978, 0.9987, 0.0736], ["Ga", 0.7478, 0.2484, 0.0769], ["Ga", 0.4999, 0.501, 0.0755], ["Ga", 0.7508, 0.7494, 0.0762], ["As", 0.1345, 0.391, 0.0341], ["As", 0.3628, 0.1301, 0.0359], ["As", 0.1287, 0.8867, 0.034], ["As", 0.3904, 0.6308, 0.0339], ["As", 0.6263, 0.3726, 0.039], ["As", 0.8694, 0.1228, 0.039], ["As", 0.6323, 0.8662, 0.0337], ["As", 0.8789, 0.6291, 0.0383], ["Ga", 0.9879, 0.262, 0.0056], ["Ga", 0.1996, 0.0575, 0.9931], ["Ga", 0.9873, 0.7679, 0.9994], ["Ga", 0.2931, 0.4978, 0.992], ["Ga", 0.4782, 0.2747, 0.0014], ["Ga", 0.7824, 0.9742, 0.9974], ["Ga", 0.5557, 0.7012, 0.9917], ["Ga", 0.7622, 0.4912, 0.0029], ["O", 0.6903, 0.3052, 0.733], ["O", 0.5423, 0.5453, 0.6776], ["Sr", 0.9384, 0.0457, 0.927], ["O", 0.3918, 0.3268, 0.5669], ["Sr", 0.1423, 0.3984, 0.7635], ["Sr", 0.4388, 0.737, 0.4365], ["O", 0.2849, 0.2786, 0.4248], ["Sr", 0.2301, 0.9273, 0.7293], ["O", 0.6126, 0.6371, 0.4013], ["Sr", 0.0384, 0.2713, 0.4307], ["Sr", 0.4395, 0.5177, 0.5273], ["Sr", 0.2468, 0.5641, 0.876], ["Sr", 0.8148, 0.8994, 0.6611], ["O", 0.032, 0.5075, 0.4289], ["O", 0.2548, 0.7227, 0.7125], ["Sr", 0.2621, 0.7786, 0.9463], ["O", 0.4805, 0.1517, 0.8207], ["Sr", 0.9939, 0.0208, 0.4928], ["Sr", 0.7748, 0.0112, 0.5658], ["Sr", 0.7021, 0.2247, 0.6709], ["O", 0.4569, 0.8057, 0.6493], ["Sr", 0.7302, 0.2541, 0.9426], ["O", 0.5111, 0.628, 0.7626], ["Sr", 0.0337, 0.0906, 0.685], ["Sr", 0.3023, 0.1948, 0.6145], ["Sr", 0.0122, 0.4725, 0.5068], ["O", 0.0007, 0.5224, 0.8848], ["Sr", 0.5934, 0.6409, 0.8225], ["O", 0.1266, 0.1155, 0.8274], ["O", 0.875, 0.3618, 0.3983], ["O", 0.0141, 0.8822, 0.6997], ["O", 0.2295, 0.0551, 0.6662], ["Sr", 0.8236, 0.4094, 0.8615], ["Sr", 0.9022, 0.2903, 0.597], ["O", 0.6346, 0.3434, 0.8891], ["O", 0.4915, 0.2106, 0.654], ["O", 0.7662, 0.0842, 0.8042], ["O", 0.455, 0.5533, 0.8636], ["Sr", 0.6956, 0.6111, 0.4678], ["O", 0.7319, 0.3863, 0.6262], ["O", 0.0514, 0.6902, 0.9615], ["O", 0.2575, 0.5558, 0.9472], ["O", 0.4959, 0.74, 0.4972], ["Sr", 0.6149, 0.1171, 0.7576], ["O", 0.2097, 0.5239, 0.8128], ["Sr", 0.085, 0.2898, 0.8614], ["Sr", 0.5042, 0.999, 0.9656], ["Sr", 0.5413, 0.1943, 0.5464], ["Sr", 0.3453, 0.9469, 0.5319], ["O", 0.8964, 0.8802, 0.9768], ["Sr", 0.8296, 0.4426, 0.7607], ["Sr", 0.003, 0.5907, 0.8164], ["O", 0.3461, 0.887, 0.395], ["Sr", 0.3019, 0.1354, 0.7846], ["Sr", 0.3063, 0.0585, 0.4434], ["Sr", 0.3432, 0.6074, 0.6645], ["O", 0.2827, 0.3351, 0.8805], ["Sr", 0.0623, 0.6735, 0.6869], ["O", 0.5387, 0.9615, 0.4273], ["Sr", 0.9899, 0.7277, 0.4413], ["O", 0.8841, 0.6424, 0.4968], ["O", 0.4069, 0.0618, 0.7315], ["O", 0.498, 0.7774, 0.9524], ["Sr", 0.778, 0.2449, 0.4891], ["O", 0.7749, 0.0345, 0.4892], ["O", 0.2729, 0.9928, 0.5869], ["O", 0.7634, 0.7883, 0.6038], ["Sr", 0.6574, 0.8632, 0.9085], ["O", 0.979, 0.9586, 0.4273], ["Sr", 0.4419, 0.9445, 0.8417], ["O", 0.7536, 0.2321, 0.5539], ["O", 0.5619, 0.9757, 0.5555], ["O", 0.8985, 0.0938, 0.6311], ["O", 0.6548, 0.578, 0.9738], ["O", 0.4524, 0.4969, 0.4282], ["O", 0.1415, 0.1175, 0.3967], ["O", 0.7858, 0.5641, 0.8118], ["O", 0.778, 0.7128, 0.6943], ["Sr", 0.5092, 0.2959, 0.4484], ["Sr", 0.2226, 0.2529, 0.5228], ["O", 0.0775, 0.1574, 0.9762], ["O", 0.9617, 0.9248, 0.5497], ["Sr", 0.3121, 0.236, 0.6998], ["O", 0.862, 0.8998, 0.8874], ["O", 0.6949, 0.2106, 0.4245], ["O", 0.2822, 0.0083, 0.954], ["O", 0.4535, 0.1327, 0.4911], ["O", 0.2147, 0.7057, 0.4238], ["O", 0.2292, 0.465, 0.5045], ["O", 0.3506, 0.3385, 0.759], ["Sr", 0.07, 0.044, 0.5886], ["Sr", 0.5043, 0.4807, 0.9218], ["Sr", 0.8053, 0.8931, 0.8269], ["O", 0.8926, 0.2297, 0.8961], ["Sr", 0.4842, 0.0108, 0.6736], ["O", 0.6145, 0.8338, 0.8459], ["Sr", 0.132, 0.9032, 0.8352], ["Sr", 0.2555, 0.8621, 0.6353], ["Sr", 0.2445, 0.4954, 0.4396], ["O", 0.1655, 0.6629, 0.6291], ["Sr", 0.9163, 0.721, 0.5603], ["Sr", 0.9638, 0.1514, 0.7876], ["O", 0.5596, 0.5687, 0.5817], ["O", 0.2918, 0.8864, 0.7941], ["O", 0.9652, 0.3555, 0.8062], ["Sr", 0.3694, 0.1839, 0.9165], ["Sr", 0.162, 0.4679, 0.5974], ["Sr", 0.9791, 0.7338, 0.9031], ["O", 0.6229, 0.4188, 0.499], ["Sr", 0.7194, 0.5912, 0.6428], ["Sr", 0.6513, 0.1489, 0.8586], ["Sr", 0.4131, 0.3702, 0.8312], ["Sr", 0.5574, 0.784, 0.5891], ["Sr", 0.588, 0.9465, 0.4916], ["O", 0.5319, 0.2072, 0.9604], ["O", 0.1169, 0.2518, 0.5824], ["O", 0.7878, 0.7738, 0.4257], ["Sr", 0.5219, 0.4375, 0.7332], ["O", 0.6797, 0.0175, 0.6967], ["O", 0.9477, 0.4965, 0.5699], ["O", 0.1155, 0.1834, 0.7388], ["O", 0.5148, 0.025, 0.899], ["O", 0.0036, 0.5634, 0.7439], ["Sr", 0.9101, 0.7594, 0.7439], ["O", 0.2017, 0.046, 0.4978], ["O", 0.2844, 0.3986, 0.6492], ["Sr", 0.7247, 0.456, 0.5589], ["O", 0.8751, 0.379, 0.9812], ["O", 0.3895, 0.3811, 0.9763], ["O", 0.1768, 0.7751, 0.8868], ["O", 0.9916, 0.2586, 0.4907], ["Sr", 0.308, 0.6754, 0.7751], ["Sr", 0.0479, 0.4835, 0.9479], ["Sr", 0.4999, 0.4034, 0.6243], ["O", 0.9809, 0.8032, 0.8037], ["Sr", 0.7613, 0.995, 0.424], ["Sr", 0.5704, 0.7352, 0.7084], ["O", 0.7302, 0.037, 0.9547]]}, "definitions": "The barrier for holes is the channel's valence edge less the insulator's, and that for electrons is the insulator's conduction edge less the channel's. By our own rule, the glass's valence edge passes over one filled level for every 20 anions, which in oxides usually puts it 0.2 to 0.7 eV under the highest, and with nitrogen can put it further. Its conduction edge passes over up to as many empty levels that are spread over fewer than ten atoms.", "run_times": ["r²SCAN and HSE06 on the channel's crystal in our DFT code (8 atoms): 46 s on 16 vCPUs (Intel Xeon).", "melt, quench and vibrations of the glass with PET-MAD, 6 runs (100 atoms): 852 to 1,405 s each on 4 vCPUs (AMD EPYC, Intel Xeon).", "r²SCAN relaxation of the glass in our DFT code, 6 runs (100 atoms): 129 to 1,080 s each on 16 vCPUs (AMD EPYC, Intel Xeon).", "levels of the glass in our DFT code, once with HSE06 and twice with dielectric-dependent PBE0, 6 runs (100 atoms): 289 to 394 s each on 16 vCPUs (AMD EPYC, Intel Xeon).", "melt and quench of the insulator on the channel with PET-MAD, 10 runs (226 atoms): 656 to 1,716 s each on 16 vCPUs (AMD EPYC, Intel Xeon).", "r²SCAN relaxation of the stack in our DFT code, 10 runs (226 atoms): 315 to 795 s each on 16 vCPUs (Intel Xeon)."]}